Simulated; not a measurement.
{"formula": "Ca3ZnGa2", "space_group": "P4/mmm", "property": "plasma frequency and Fermi velocity", "method": {"name": "r²SCAN", "program": "The DFT code and BoltzTraP2 26.3.1", "known_error": "In our tests on 28 metals, its plasma frequencies missed the measured ones by 13% in the median and were mostly too high, most of all in the magnets Fe and FeSn, at 1.7 and 2.6 times the measured."}, "notes": ["BoltzTraP2 interpolated the bands from 355 irreducible k-points. The sums over the Fermi surface are at 300 K, without spin–orbit coupling. The plasma frequency is Drude's, unscreened. All electrons are taken to have one mean free path λ, which isn't calculated. Correlations that make electrons heavier are left out."], "structure": {"cell": {"a": 3.638, "c": 11.033}, "sites": [["Ca", "1a", 0, 0, 0], ["Ca", "2g", 0, 0, 0.3324], ["Zn", "1d", 0.5, 0.5, 0.5], ["Ga", "2h", 0.5, 0.5, 0.1661]], "relaxed_in": "r²SCAN", "starting_structure": "a calculated one from the Alexandria database"}, "values": {"plasma_frequency_eV": 5.93, "rms_fermi_velocity_1e5_m_per_s": 8.16, "resistivity_times_mean_free_path_1e-16_ohm_m2": 11.9, "lowest_plasma_frequency_eV": 5.91, "highest_plasma_frequency_eV": 5.96, "resistivity_times_mean_free_path_along_best_axis_1e-16_ohm_m2": 11.9, "resistivity_times_mean_free_path_along_worst_axis_1e-16_ohm_m2": 11.9}, "ground_state": {"method": "r²SCAN", "program": "dft", "energy_above_hull_meV_per_atom": 54, "magnetic_order": "none"}, "notes_on_the_results": {"notes": ["The plasma frequency is 5.91 eV in the ab plane and 5.96 along c, with a root mean square of 5.93. On their own k-mesh, these sums have 0.49 states per eV and atom at the Fermi level."]}, "run_times": {"this_property": ["r²SCAN single point with band energies, 2 runs (6 atoms, 324 k-points): 13 s (bands at 60 k-points) and 14 s (bands at 140 k-points) on 4 vCPUs (AMD EPYC).", "r²SCAN single point with band energies, 3 runs (6 atoms, 324 k-points): from 7 s to 7 s (both of those: bands at 320 k-points) on 16 vCPUs (AMD EPYC), summing to 21 s.", "BoltzTraP2, band interpolation and Boltzmann transport, 3 runs (6 atoms, 6 bands): from 10 s (60 irreducible k-points) to 12 s (140 irreducible k-points) on 4 vCPUs (AMD EPYC), summing to 33 s.", "Together these used 9.6 vCPU-minutes."]}}